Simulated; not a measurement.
{"formula": "MnCr2SnO6", "space_group": "R3", "property": "phonon spectrum", "method": {"name": "harmonic phonons by finite displacements in r²SCAN+U", "program": "The DFT code for the forces and phonopy 4.13 for the interpolation, with our own scripts for the force constants and sums", "known_error": "In our tests of r²SCAN on magnetic insulators, mostly with a U, the highest optical frequency at Γ, without any longitudinal shift, was typically 1% from the measured one and at worst 35% (17 crystals), and the entropy, which lacks the spins' part, up to 22% too low (4)."}, "notes": ["The force constants are from frozen waves at 4 distinct wavevectors, on a superlattice that is at least 10 Å across.", "The LO–TO splitting is from Born charges and ε∞ found by perturbation theory with PBEsol+U, on the crystal as relaxed in PBEsol+U, with a U of 2.8 eV on Cr and 3.9 eV on Mn, so the longitudinal modes and the highest frequency are less sure than the rest.", "The optical frequencies at Γ are without the shift of the longitudinal modes.", "The sums over the modes are given whether or not the crystal survives to each temperature, and leave out anharmonicity, thermal expansion and the spins' part.", "The forces are those of its calculated ferrimagnetic order at 0 K.", "An instability between the calculated wavevectors could be missed, as could a weak one to a uniform strain.", "The Debye temperature is that of a Debye spectrum with the same mean frequency, and can lie far from the usual one, which rests on the sound waves.", "The dispersion's lines are in the reciprocal axes of the conventional cell, and run from Γ up to the wave that doubles the primitive cell. A point with * is interpolated, which is least sure for the lowest branches, and can make a real mode imaginary. At ζ = 0 the longitudinal modes have their shift for that direction.", "Wavevectors q are in the reciprocal axes of the conventional cell.", "The values leave out spin–orbit coupling.", "The remaining notes are on the crystal's structure and ground state.", "In our tests on oxides, the gap in r²SCAN with a U missed measured ones by 0.5 eV on average, and was about as often too wide as too narrow.", "r²SCAN+U can choose the wrong magnetic order, or give one to a crystal that really has none."], "structure": {"cell": {"a": 5.184, "c": 13.836}, "sites": [["Mn", "3a", 0, 0, 0], ["Cr", "3a", 0, 0, 0.2136], ["Cr", "3a", 0, 0, 0.7147], ["Sn", "3a", 0, 0, 0.5099], ["O", "9b", 0.0369, 0.3497, 0.7872], ["O", "9b", 0.0584, 0.7022, 0.2837]], "relaxed_in": "r²SCAN+U (U = 1.7 eV on Mn and 1 eV on Cr)", "starting_structure": "a calculated one from the Alexandria database"}, "values": {"has_imaginary_modes": false, "highest_frequency_cm-1": 678, "optical_frequencies_at_gamma_cm-1": [166, 206, 206, 213, 248, 248, 298, 298, 346, 346, 349, 378, 389, 389, 414, 470, 470, 478, 480, 480, 522, 546, 546, 602, 609, 609, 655], "highest_longitudinal_frequency_at_gamma_cm-1": 668, "frequencies_at_zone_boundary_cm-1": {"q = (0, 1/2, 1)": [117, 130, 145, 159, 165, 200, 216, 222, 253, 278, 293, 321, 334, 346, 377, 400, 411, 418, 464, 481, 488, 500, 510, 538, 559, 567, 596, 623, 640, 666], "q = (0, 0, 3/2)": [119, 119, 155, 156, 156, 164, 242, 273, 273, 296, 296, 296, 346, 346, 373, 391, 391, 429, 468, 468, 489, 489, 538, 552, 552, 588, 602, 602, 655, 678], "q = (1/2, 0, 1/2)": [120, 123, 135, 151, 175, 177, 242, 262, 265, 285, 301, 315, 326, 336, 357, 392, 416, 427, 463, 471, 485, 490, 512, 530, 556, 570, 613, 628, 653, 673]}, "dispersion_cm-1": {"(ζ, 0, 0)": {"ζ = 0": [0, 0, 0, 166, 206, 209, 213, 248, 254, 298, 298, 346, 349, 350, 378, 389, 394, 414, 470, 472, 478, 480, 522, 535, 546, 595, 602, 609, 655, 668], "ζ = 3/4*": [109, 113, 144, 164, 175, 180, 223, 245, 267, 294, 301, 317, 335, 349, 359, 390, 411, 421, 468, 475, 487, 492, 529, 538, 557, 570, 603, 617, 651, 671], "ζ = 3/2": [117, 130, 145, 159, 165, 200, 216, 222, 253, 278, 293, 321, 334, 346, 377, 400, 411, 418, 464, 481, 488, 500, 510, 538, 559, 567, 596, 623, 640, 666]}, "(ζ, ζ, 0)": {"ζ = 0": [0, 0, 0, 166, 206, 209, 213, 248, 254, 298, 298, 346, 349, 350, 378, 389, 394, 414, 470, 472, 478, 480, 522, 535, 546, 595, 602, 609, 655, 668], "ζ = 1/3*": [125, 135, 142, 148, 164, 176, 218, 254, 269, 282, 303, 319, 326, 340, 354, 399, 419, 424, 467, 479, 487, 494, 507, 514, 560, 571, 608, 634, 641, 669], "ζ = 1/2": [117, 130, 145, 159, 165, 200, 216, 222, 253, 278, 293, 321, 334, 346, 377, 400, 411, 418, 464, 481, 488, 500, 510, 538, 559, 567, 596, 623, 640, 666]}, "(0, 0, ζ)": {"ζ = 0": [0, 0, 0, 169, 206, 206, 227, 248, 248, 298, 298, 346, 346, 375, 382, 389, 389, 418, 470, 470, 480, 480, 520, 546, 546, 588, 609, 609, 650, 662], "ζ = 3/4*": [74, 75, 117, 166, 183, 188, 223, 256, 259, 299, 307, 334, 337, 355, 378, 382, 397, 427, 465, 466, 486, 490, 529, 547, 550, 588, 605, 607, 651, 672], "ζ = 3/2": [119, 119, 155, 156, 156, 164, 242, 273, 273, 296, 296, 296, 346, 346, 373, 391, 391, 429, 468, 468, 489, 489, 538, 552, 552, 588, 602, 602, 655, 678]}}, "density_of_states": {"bin_width_cm-1": 40, "percent_of_modes": [0, 1, 3, 8, 8, 5, 6, 8, 9, 5, 7, 7, 9, 7, 4, 6, 7]}, "mean_frequency_cm-1": 381, "mean_frequency_by_element_cm-1": {"Mn": 195, "Cr": 311, "Sn": 209, "O": 464}, "debye_temperature_of_the_mean_frequency_K": 731, "widest_gap_cm-1": 30, "branch_groups": [{"branches": 18, "range_cm-1": [0, 429], "kinetic_energy_percent": {"O": 39, "Cr": 29, "Mn": 16, "Sn": 16}}, {"branches": 11, "range_cm-1": [459, 655], "kinetic_energy_percent": {"O": 92}}, {"branches": 1, "range_cm-1": [662, 678], "kinetic_energy_percent": {"O": 90}}], "zero_point_energy_meV_per_atom": 70.8, "vibrational_free_energy_meV_per_atom": {"50 K": 71, "100 K": 70, "200 K": 63, "298 K": 50, "600 K": -27, "1000 K": -183}, "vibrational_entropy_J_per_K_mol_atoms": {"50 K": 0.6, "100 K": 3.0, "200 K": 9.9, "298 K": 16.4, "600 K": 31.2, "1000 K": 43.4}, "isochoric_heat_capacity_J_per_K_mol_atoms": {"50 K": 1.6, "100 K": 6.0, "200 K": 14.1, "298 K": 18.6, "600 K": 23.0, "1000 K": 24.2}, "isochoric_specific_heat_at_298_K_J_per_g_K": 0.498, "mean_on_site_force_constant_N_per_m": {"Mn": 145, "Cr": 340, "Sn": 416, "O": 220}, "rms_displacement_along_one_axis_at_298_K_Å": {"Mn": 0.073, "Cr": 0.055, "Sn": 0.055, "O": 0.068}, "rms_displacement_along_one_axis_at_0_K_Å": {"Mn": 0.042, "Cr": 0.035, "Sn": 0.03, "O": 0.051}, "rms_displacement_by_axis_at_298_K_Å": {"Mn": {"c": 0.08, "perpendicular to c": 0.069}, "Cr": {"c": 0.057, "perpendicular to c": 0.054}, "Sn": {"c": 0.058, "perpendicular to c": 0.054}, "O": {"c": 0.072, "perpendicular to c": 0.066}}}, "ground_state": {"method": "r²SCAN+U", "program": "dft", "energy_above_hull_meV_per_atom": 81, "magnetic_order": "ferrimagnetic"}, "notes_on_the_results": {"notes": ["The zone's boundary is listed only where a wave doubles the cell. The softest mode there has 41% of its kinetic energy on Sn, 27% on Mn, 16% on Cr and 16% on O, and moves the atoms mostly along c. Mn moves furthest."]}, "run_times": {"this_property": ["r²SCAN+U single point (10 atoms, 6×6×6 k-mesh, spin-polarised): 19 s on 4 vCPUs (AMD EPYC).", "r²SCAN+U single point, 92 runs (spin-polarised): from 11 s (10 atoms, 6×6×6 k-mesh) to 37 s (20 atoms, 108 k-points) on 16 vCPUs, summing to 37 min.", "PBEsol+U single point, 2 runs (10 atoms, spin-polarised): 9 s (98 k-points) and 17 s (7×7×7 k-mesh) on 4 vCPUs (AMD EPYC).", "PBEsol+U relaxation (10 atoms, 98 k-points, spin-polarised, 5 steps): 14 s on 4 vCPUs (AMD EPYC).", "PBEsol+U single point with band energies, 3 runs (10 atoms, 7×7×7 k-mesh, spin-polarised): from 17 s (bands at 7 k-points) to 31 s (bands at 93 k-points) on 4 vCPUs (AMD EPYC), summing to 66 s.", "PBEsol+U DFPT permittivity and Born charges with their ground state (10 atoms, 162 k-points, further k-points of its own for the field's response, spin-polarised): 17 s on 16 vCPUs (AMD EPYC).", "phonopy, phonon spectrum and thermal properties from given force constants (10 atoms): 6 s on 4 vCPUs (AMD EPYC).", "phonopy, phonon density of states from given force constants (10 atoms): 3 s on 4 vCPUs (Intel Xeon).", "phonopy, phonon dispersion from given force constants (10 atoms): 2 s on 4 vCPUs (AMD EPYC).", "Together these used 10 vCPU-hours."]}}